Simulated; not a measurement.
{"formula": "CaIr2Si2", "space_group": "I4/mmm", "property": "Mössbauer parameters", "of": {"nucleus": "193Ir"}, "method": {"name": "r²SCAN", "program": "dft", "known_error": "These runs use's own PAW data, which differ from the ground state's."}, "notes": ["Spin–orbit coupling is left out, which can move the gradients at and beside Ir. In our tests it moved some heavy elements' by next to nothing, and Bi's in Bi₂Se₃ by over half."], "values": {"sites": {"Ir": {"isomer_shift_mm_per_s": -0.09, "quadrupole_splitting_mm_per_s": 0.69, "Vzz_1e21_V_per_m2": 4.47, "asymmetry": 0, "Vzz_axis": "along c"}}}, "structure": {"cell": {"a": 4.087, "c": 9.98}, "sites": [["Ca", "2a", 0, 0, 0], ["Ir", "4d", 0, 0.5, 0.25], ["Si", "4e", 0, 0, 0.3738]], "relaxed_in": "r²SCAN", "starting_structure": "a calculated one from the Open Quantum Materials Database"}, "ground_state": {"method": "r²SCAN", "program": "dft", "energy_above_hull_meV_per_atom": 0, "magnetic_order": "none"}, "notes_on_the_results": {"notes": ["The parameters are for atoms at rest. Velocities are for the γ ray of 73 keV. The splitting has the sign of eQVzz, for the ground level's tabulated quadrupole moment Q of +751 mb (Stone, IAEA, INDC(NDS)-0833, 2021).", "By Löwdin's projections in the DFT code, Ir's d orbitals hold 8.12 electrons, and dxy + dx²−y² − (dxz + dyz)/2 − dz² is −0.19, with z along the axis of Vzz. These counts move charge from anions to cations, so they compare only between sites with like neighbours, and to about 0.03 electron. A positive imbalance makes Vzz more positive, but uneven p orbitals, which aren't counted, often outweigh it.", "The isomer shift is against Ir metal, from the density at the nucleus by a straight line that is fitted to the measured shifts of 7 sites. So few sites make the known error itself unsure, and five of them are complex ions, which we calculated in salts of our own choice."]}, "run_times": {"this_property": ["r²SCAN single point with electric field gradients (5 atoms, 4,800 k-points): 37 s on 4 vCPUs (Intel Xeon).", "r²SCAN single point with electric field gradients on a coarser k-mesh as a check (5 atoms, 2,304 k-points): 13 s on 4 vCPUs (Intel Xeon).", "r²SCAN single point (5 atoms, 1,125 k-points): 11 s on 4 vCPUs (AMD EPYC).", "Together these used 4.1 vCPU-minutes."]}}